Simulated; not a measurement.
{"formula": "CsCl4F", "space_group": "C2/m", "property": "electric field gradients and quadrupole couplings", "method": {"name": "r²SCAN+rVV10", "program": "dft", "known_error": "In our tests on 74 crystals, 83 quadrupole couplings of various elements lay typically 10% from the measured ones, and within 25% four times in five, though small ones can be far off."}, "notes": ["The gradients are for atoms at rest. Vzz is the tensor's principal value of largest size. A coupling is the size of eQVzz/h, for the isotope's tabulated quadrupole moment Q (Stone, IAEA, INDC(NDS)-0833, 2021). A site's number counts its element's sites in the structure's order.", "The remaining notes are on the crystal's structure and ground state.", "The gap of a halide in r²SCAN+rVV10 is typically 25 to 35% too narrow, by our tests."], "structure": {"cell": {"a": 9.625, "b": 5.775, "c": 6.96, "beta": 95.41}, "sites": [["Cs", "2a", 0, 0, 0], ["Cl", "4i", 0.1552, 0, 0.5623], ["Cl", "4i", 0.323, 0, 0.7722], ["F", "2b", 0, 0.5, 0]], "relaxed_in": "r²SCAN+rVV10", "starting_structure": "a calculated one from the Alexandria database"}, "values": {"sites": {"Cs": {"Vzz_1e21_V_per_m2": -13.3, "asymmetry": 0.33, "isotope": "133Cs", "quadrupole_coupling_size_MHz": 1.1, "highest_NQR_line_MHz": 0.234}, "Cl1": {"Vzz_1e21_V_per_m2": 45.8, "asymmetry": 0.07, "Vzz_axis": "towards a neighbouring Cl", "isotope": "35Cl", "quadrupole_coupling_size_MHz": 90.4, "highest_NQR_line_MHz": 45.2}, "Cl2": {"Vzz_1e21_V_per_m2": 57.7, "asymmetry": 0.0, "Vzz_axis": "along its bonds to Cl and F", "isotope": "35Cl", "quadrupole_coupling_size_MHz": 114, "highest_NQR_line_MHz": 57.0}, "F": {"Vzz_1e21_V_per_m2": 16.1, "asymmetry": 0.03}}}, "ground_state": {"method": "r²SCAN+rVV10", "program": "dft", "energy_above_hull_meV_per_atom": 63, "magnetic_order": "none"}, "notes_on_the_results": {"notes": ["By Löwdin's projections, Cl1's p orbital along the axis of Vzz holds 1.19 electrons, and the two across it 1.96 each on average; Cl2's p orbital along the axis of Vzz holds 1.01 electrons, and the two across it 1.94 each on average. These counts move charge from anions to cations, so they compare only between sites with like neighbours, and to about 0.03 electron. In our tests such counts followed large changes of a gradient, but not always those of about 10%.", "The remaining notes are on the crystal's structure and ground state.", "The crystal's relaxation began in space group C2/c with 12 atoms in the primitive cell, and ended within 0.03 Å of the higher symmetry of space group C2/m."]}, "run_times": {"this_property": ["r²SCAN+rVV10 single point with electric field gradients (6 atoms, 192 k-points): 11 s on 4 vCPUs (AMD EPYC).", "r²SCAN+rVV10 single point (6 atoms, 192 k-points): 10 s on 4 vCPUs (AMD EPYC).", "Together these used 84 vCPU-seconds."]}}